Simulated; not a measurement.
{"step": "AlH2(N(CH3)3)* → AlH(N(CH3)3)* + H*", "face": "D0₂₃-ZrAl₃(110)", "about": "Part of a network of reactions for the thermal atomic layer deposition of ZrAl3 on itself. The slab was cut from the crystal at rev-vdW-DF2's lattice (a = 4.007, c = 17.296 Å), and is 8.6 Å thick, with its lowest 57% of atoms held and Al outermost. In rev-vdW-DF2 it had the lowest surface energy of 26 endings of 5 low-index faces that aren't polar, each in its smallest cell, at chemical potentials midway between those of the film's equilibria with its two neighbouring solids. In rev-vdW-DF2's tests of this slab with Cl, CO and an adatom, a finer k-mesh than the energies' moved an energy of adsorption by up to 0.03 eV (1.9%), a wider cell (where the site was the same) by 0.01 eV (0.7%), and more held layers by 0.05 eV (3.6%), where the percentages are of those energies' mean size. The film is taken to be this form of the crystal, though it may grow in another, or be amorphous.", "method": "Plane-wave PAW DFT in our DFT code. rev-vdW-DF2 made the structures and vibrations, from starts that learned potentials proposed, and r²SCAN+rVV10, optB88-vdW and RPBE are single points on those structures. optB88-vdW is close kin to rev-vdW-DF2, so their agreement shows little, and RPBE has no dispersion, so it binds large fragments too weakly. A star marks what is adsorbed. Each fragment is alone in its cell on a clean face, where a film that grows is crowded and rough. Energies are electronic, with no zero-point energy unless they say so. The slab is Al66Zr18, with its lowest 48 atoms held, in a cell of 1.47 nm² by 27.5 Å, with a dipole correction. Its k-mesh is 2×2 shifted for structures and 3×3 shifted for energies, which are extrapolated from a Gaussian smearing of 0.2 eV. Each energy had a search for lower electronic states. rev-vdW-DF2's also tested for a magnet, and the other methods have spin only where it found one. Wavenumbers are with the slab held still, so by the reduced mass the stretch of a bond to one of its atoms is too low, by up to about half where that atom is much the lighter. Reactants and products are each at their lowest found, and apart, from runs that aren't among those timed here. Atoms count as bonded within 1.22 times the sum of their covalent radii plus 0.1 Å, and hollows of different stacking aren't told apart.", "search": "The learned potential PET-MAD began 18 scans and 40 guesses with the bonds half made, and refined the lowest, which it also tried at 24 other places. Another learned potential climbed from 32 copies of the lowest tops. DFT tried 4 of the lowest paths, and a lower one may exist. Moves between sites and conformers are taken to be faster than the step. One calculator jumped between all these structures, which is the likely cause of any warning on its trajectory's energy.", "known_errors": ["Against 15 barriers of small molecules on Ru, Rh, Ir and NiAl, derived from measurements (three are those of functionals that match molecular beams, one of them RPBE), the mean absolute error was 0.41 eV (46% of the mean size) in rev-vdW-DF2, 0.50 (55%) in r²SCAN+rVV10, 0.35 (39%) in optB88-vdW and 0.16 (18%) in RPBE. On average rev-vdW-DF2 put the 7 from the gas 0.56 eV (77%) too low, the 5 splittings on the surface 0.29 eV (31%) too low and the 3 recombinations 0.28 eV (22%) too high. In rev-vdW-DF2, 29 differences between them of over 0.2 eV (0.87 on average) were 58% off, and 86% had the right sign. So rev-vdW-DF2 missed our pass mark (0.2 eV and 25%, with differences under 50% off and 85% right in sign). RPBE met it. Trends between faces are barely tested. No measured case had a halogen, a precursor or a large ligand, or was on Mo or a silicide.", "In all 26 whole reactions that were checked against tabulated enthalpies (of metal halides, carbonyls and RuO₄), all four methods put the way from the gaseous precursor to the film too far uphill, by a mean 1.6 to 1.9 eV a molecule (47% to 57% of the mean size). Their spread doesn't show this error, and how it's shared among the steps is unknown.", "A random 162 steps were searched again on PET-MAD alone, about three times as hard and from another seed. In rev-vdW-DF2 its top was over 0.1 eV lower (about 14% of a typical barrier) in 24, and that much higher in 11. Only 10 of the lower ones were converged saddles that lead to the products, and those were at most 0.5 eV lower.", "As a test of the program alone, VASP made r²SCAN+rVV10 single points on the same structures for 1099 steps of smaller fragments without spin. Its barriers differed from our DFT code's by a mean 0.004 eV (0.6% of their mean size), and by at most 0.03."], "outcome": "The top is a saddle that was converged on DFT's forces, with a negative curvature along its mode. DFT relaxations from its two sides gave the structures before and after it. Those could stop at 0.05 eV/Å, so either may be a shelf and no true minimum.", "top_above_the_reactants_eV": {"rev-vdW-DF2": 0.36, "r²SCAN+rVV10": 0.43, "optB88-vdW": 0.37, "RPBE": 0.36, "range": "0.07 eV, 18% of their mean size (0.07 eV without RPBE)"}, "reaction_energy_eV": {"rev-vdW-DF2": 0.16, "r²SCAN+rVV10": 0.2, "optB88-vdW": 0.18, "RPBE": 0.14, "range": "0.06 eV, 35% of their mean size (0.04 eV without RPBE)", "signs": "agree"}, "rates": {"about": "By transition-state theory, at kT/h over the highest in free energy of the top and the two sides, with no tunnelling, diffusion or count of equivalent paths. Where two fragments meet, a constant is per site, and is to be multiplied by both coverages. The adsorbate's atoms vibrate harmonically on a rigid slab, with imaginary modes and those under 50 cm⁻¹ raised to that, which understates the entropy of what is loosely bound.", "°C": [200, 300, 400], "forward": {"rev-vdW-DF2_zero_point_change_to_the_top_eV": -0.06, "rev-vdW-DF2_prefactor_over_the_top_at_300_°C_per_s": "1.9e+13", "log10_rate_constant_per_s": {"rev-vdW-DF2": [10.0, 10.6, 11.1], "r²SCAN+rVV10": [9.2, 10.0, 10.5], "optB88-vdW": [9.9, 10.5, 11.0], "RPBE": [10.0, 10.7, 11.1], "range": [0.8, 0.7, 0.6], "range_without_RPBE": [0.8, 0.6, 0.6]}}, "backward": {"rev-vdW-DF2_zero_point_change_to_the_top_eV": -0.03, "rev-vdW-DF2_prefactor_over_the_top_at_300_°C_per_s": "9.2e+12", "log10_rate_constant_per_s": {"rev-vdW-DF2": [11.1, 11.5, 11.7], "r²SCAN+rVV10": [10.8, 11.3, 11.6], "optB88-vdW": [11.3, 11.6, 11.9], "RPBE": [11.0, 11.4, 11.6], "range": [0.5, 0.3, 0.3], "range_without_RPBE": [0.5, 0.3, 0.3]}}}, "in_rev-vdW-DF2": {"apart": {"AlH2(N(CH3)3)*": "Al to 2 Al and 1 Zr; H to 1 Al (×2)", "AlH(N(CH3)3)*": "Al to 3 Al and 1 Zr; H to 1 Al", "H*": "H to 2 Al"}, "along_the_path": {"before": {"eV_against_the_top_on_the_structures_mesh": -0.34, "parting_Al1–H16_Å": 1.79, "bonded": "Al to 2 Al and 1 Zr; H to 1 Al (×2)"}, "top": {"eV_against_the_top_on_the_structures_mesh": 0.0, "parting_Al1–H16_Å": 3.24, "bonded": "Al to 3 Al and 1 Zr; H to 1 Al (×2)"}, "after": {"eV_against_the_top_on_the_structures_mesh": -0.08, "parting_Al1–H16_Å": 3.59, "bonded": "Al to 3 Al and 1 Zr; H to 1 Al; H to 2 Al"}}, "at_the_top": {"bonds_to_the_slab_Å": {"Al1–Al(s)": [2.63, 2.86, 2.94], "Al1–Zr(s)": [2.68], "H15–Al(s)": [1.87], "H16–Al(s)": [1.67]}, "own_bonds_Å": {"Al1–N6": 2.06, "C2–N6": 1.49, "N6–C7": 1.49, "N6–C11": 1.49, "Al1–H15": 1.74}, "bader_charge_e": -0.95, "bader_charges_e": {"Al1": 0.71, "C2": 0.28, "N6": -1.15, "C7": 0.27, "C11": 0.28}, "work_function_eV": {"clean": 4.21, "with_it": 3.05}, "d_band_centre_of_the_bonded_atoms_when_clean_eV": 1.24, "largest_move_of_a_slab_atom_Å": 0.18, "wavenumbers_cm-1": "345i 43 52 69 104 136 170 220 239 274 291 293 353 408 412 445 503 544 794 966 974 992 1032 1080 1083 1213 1219 1225 1300 1389 1391 1419 1423 1430 1431 1447 1453 1458 1497 2917 2925 2929 2995 3004 3011 3013 3039 3044", "structure_Å": "Al1 0.00 0.00 1.12; C2 0.55 -0.40 3.93; H3 0.92 0.63 3.91; H4 1.34 -1.07 3.59; H5 0.25 -0.66 4.96; N6 -0.62 -0.51 3.02; C7 -1.14 -1.90 3.04; H8 -1.49 -2.16 4.06; H9 -1.98 -2.00 2.33; H10 -0.35 -2.60 2.75; C11 -1.70 0.42 3.47; H12 -1.33 1.45 3.43; H13 -2.57 0.32 2.80; H14 -2.00 0.16 4.50; H15 0.01 1.69 1.54; H16 3.21 -0.21 1.47; Zr(s) 0.15 -0.51 -1.51; Al(s) 2.58 -0.99 0.13; Al(s) -2.47 0.05 -0.32; Al(s) -0.41 2.24 -0.20"}}, "run_times": ["a search for a fragment's poses with the learned potential PET-MAD (100 atoms): 818 s on 16 vCPUs (AMD EPYC).", "a search for a step's saddles with the learned potential PET-MAD (100 atoms): 1,463 s on 16 vCPUs (AMD EPYC).", "rev-vdW-DF2 search for a saddle and its ends in our DFT code, with the learned potential PET-MAD choosing the steps, 2 runs (100 atoms): 492 to 562 s each on 16 vCPUs (AMD EPYC).", "rev-vdW-DF2 relaxation of a slab in our DFT code (84 atoms): 34 s on 16 vCPUs (Intel Xeon).", "rev-vdW-DF2 single point on a slab in our DFT code, with a search for lower electronic states, 3 runs (84 to 100 atoms): 20 to 644 s each on 16 vCPUs (AMD EPYC, Intel Xeon).", "r²SCAN+rVV10 single point on a slab in our DFT code, with a search for lower electronic states, 2 runs (84 to 100 atoms): 112 to 294 s each on 16 vCPUs (AMD EPYC, Intel Xeon).", "optB88-vdW single point on a slab in our DFT code, with a search for lower electronic states, 2 runs (84 to 100 atoms): 71 to 98 s each on 16 vCPUs (AMD EPYC).", "RPBE single point on a slab in our DFT code, with a search for lower electronic states, 2 runs (84 to 100 atoms): 30 to 144 s each on 16 vCPUs (AMD EPYC, Intel Xeon).", "searches for saddles and their ends with a learned potential, and not DFT (100 atoms): 31 s on one shared H100.", "rev-vdW-DF2 force constants of an adsorbate by finite differences in our DFT code, 3 runs (100 atoms): 388 to 646 s each on 16 vCPUs (AMD EPYC, Intel Xeon)."]}